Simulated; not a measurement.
{"formula": "Cu2Ga2Se3S", "space_group": "C2", "property": "point defect", "of": {"defect": "Si on Ga's site"}, "method": {"name": "DD-RSH-CAM supercell at one k-point, with the atoms held where r²SCAN left them after a search in PBEsol, and corrected for its size", "program": "VASP 6.6.1, with our DFT code for the band gap and the permittivities, and pydefect 0.10.1 for the correction", "known_error": "Seventeen donors' levels were 0.19 eV from measured ones on average, but the six deeper than 0.1 eV were 0.4 off and the worst 1.7."}, "notes": ["Charges from +1 to −1 were calculated, in a supercell of 48 atoms whose images lie 10.3 Å apart. There, at one mean-value k-point, away from Γ, VASP relaxed nine defect structures with PBEsol, and then, with r²SCAN, the best at each charge that the defect held. A relaxation stops, often at its first step in the second functional, once it is predicted to gain under 4 meV more in the first or 8 meV in the second, and that gain is counted. One that runs out of steps may have up to 50 meV left. The size correction (after Kumagai and Oba) uses a static permittivity of 11.0 to 11.8 by axis.", "Only the nearest neighbours are listed, so longer bonds may be left out.", "A shallow level's depth isn't the hybrid's own, since the model takes its mass and permittivity from the study in r²SCAN.", "The remaining notes are on the crystal's structure and ground state.", "r²SCAN puts Cu's and Ag's filled d levels too high, so such a compound's gap is typically 0.6 to 1.1 eV too narrow, and can close."], "values": {"host_band_gap_eV": 2.08, "stable_charges": [1, 0], "transition_levels": [{"charges": "+1/0", "above_valence_band_eV": 2.06, "below_conduction_band_eV": 0.01, "kind": "shallow donor"}]}, "structure": {"cell": {"a": 12.236, "b": 5.542, "c": 5.526, "beta": 116.53}, "sites": [["Cu", "4c", 0.1177, 0, 0.8518], ["Ga", "4c", 0.1232, 0.4804, 0.3787], ["Se", "2a", 0, 0.7396, 0], ["Se", "4c", 0.2502, 0.735, 0.7568], ["S", "2b", 0, 0.2409, 0.5]], "relaxed_in": "r²SCAN", "starting_structure": "a calculated one from the Open Quantum Materials Database"}, "ground_state": {"method": "r²SCAN", "program": "our DFT code", "energy_above_hull_meV_per_atom": 4, "magnetic_order": "none"}, "notes_on_the_results": {"notes": ["VASP then ran DD-RSH-CAM on three of the defect's structures and on the perfect cell, with the atoms held. Those are the states that were stable in r²SCAN or might become so, and the hybrid hasn't tested any other charge. The valence-band top is the perfect cell's highest level, moved by r²SCAN's step from its k-point to the true top, and the gap of 2.1 eV is DD-RSH-CAM's by our DFT code. DD-RSH-CAM's share of exact exchange falls from 100% at short range to 11% at long range, which is the inverse of the crystal's electronic permittivity, and is half way between at 0.4 Å. In our tests DD-RSH-CAM gives Cu₂O its measured gap, but makes those of CuCl, CuBr and CuI 0.5 to 0.8 eV too wide.", "As the Fermi level rises through the gap, the defect's charge goes from +1 to 0. (+1/0) is shallow: no deeper state of its electron was found, and a hydrogen-like model with a calculated band mass of 0.13 free-electron masses binds it by roughly 0.013 eV. No negative state was found to be stable in the gap (though the crossing (+1/−1) lies only 0.04 eV inside the conduction band).", "Counting from the valence-band top, the study from r²SCAN's energies, in HSE06's gap of 1.5 eV, has (+1/0) shallow, about 0.013 eV from the conduction-band bottom by a hydrogen-like model.", "At a charge of +1, it has 1 S at 2.19 Å and 3 Se at 2.33 Å, where Ga had 1 S at 2.32 Å and 3 Se at 2.42 Å."]}, "run_times": {"this_property": ["Our DFT code, r²SCAN DFPT permittivity and Born charges with their ground state (8 atoms, 245 k-points, further k-points of its own for the field's response): 87 s on 16 vCPUs (AMD EPYC).", "Our DFT code, RPA@r²SCAN dielectric matrix at one q-point with its ground state (8 atoms, 4 k-points, 699 empty bands, 150 eV screening cutoff): 12 s on 16 vCPUs (AMD EPYC).", "Our DFT code, DD-RSH-CAM single point (8 atoms, 5×5×5 k-mesh): 1.8 min on 16 vCPUs (AMD EPYC).", "Our DFT code, r²SCAN single point (8 atoms, 60 k-points): 14 s on 4 vCPUs (AMD EPYC).", "Our DFT code, HSE06 single point (8 atoms, 5×5×5 k-mesh): 1.7 min on 16 vCPUs (AMD EPYC).", "Our DFT code, r²SCAN single point with band energies (8 atoms, 135 k-points, bands at 4 k-points): 16 s on 4 vCPUs (AMD EPYC).", "Our DFT code, r²SCAN DFPT Γ-point phonons, permittivity and Born charges with their ground state (8 atoms, 245 k-points, further k-points of its own for the field's response): 2.4 min on 16 vCPUs (AMD EPYC).", "pydefect, finite-size charge corrections, 11 runs: 1 to 3 s each on 4 vCPUs (AMD EPYC), summing to 24 s.", "Its runs, timed or not, include those on the perfect crystal, and the semilocal search for the defect's structures."]}}